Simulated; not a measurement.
{"formula": "PuHgInSb", "space_group": "Pmmm", "property": "plasma frequency and Fermi velocity", "method": {"name": "r²SCAN+rVV10", "program": "The DFT code and BoltzTraP2 26.3.1", "known_error": "In our tests on 28 metals, its plasma frequencies missed the measured ones by 13% in the median and were mostly too high, most of all in the magnets Fe and FeSn, at 1.7 and 2.6 times the measured."}, "notes": ["BoltzTraP2 interpolated the bands from 3205 irreducible k-points. The sums over the Fermi surface are at 300 K, without spin–orbit coupling. The plasma frequency is Drude's, unscreened. All electrons are taken to have one mean free path λ, which isn't calculated. Correlations that make electrons heavier are left out.", "In reality an actinide's 5f bands are much changed by spin–orbit coupling and by correlation, which are left out, so these figures are only a rough guide wherever those bands reach the Fermi level.", "These are the figures of the magnetic order that is given, and can change much with that order.", "The remaining notes are on the crystal's structure and ground state.", "A partly filled 5f shell has several states in r²SCAN, and a calculation can end in one that is up to 0.1 eV per atom above the lowest, with another gap and another ranking of the magnetic orders. In our tests, r²SCAN's volumes for metals with moments on plutonium ran from 6% too small to 10% too large.", "The ground state's moments on plutonium are the spins alone, without the orbital moments that spin–orbit coupling brings. The real moments on plutonium, and their order, may be quite different, and in many such metals they vanish.", "DFT can miss strong correlation in the 5f bands of plutonium, so the real states at the Fermi level may be quite different.", "r²SCAN+rVV10 can give a metal moments that are too large, or that the real one lacks, and can choose the wrong order."], "values": {"plasma_frequency_eV": 2.19, "rms_fermi_velocity_1e5_m_per_s": 2.6, "resistivity_times_mean_free_path_1e-16_ohm_m2": 36.4, "lowest_plasma_frequency_eV": 2.12, "highest_plasma_frequency_eV": 2.31, "resistivity_times_mean_free_path_along_best_axis_1e-16_ohm_m2": 32.5, "resistivity_times_mean_free_path_along_worst_axis_1e-16_ohm_m2": 44.4}, "structure": {"cell": {"a": 4.374, "b": 4.562, "c": 4.976}, "sites": [["Pu", "1a", 0, 0, 0], ["Hg", "1d", 0.5, 0, 0.5], ["In", "1g", 0, 0.5, 0.5], ["Sb", "1f", 0.5, 0.5, 0]], "relaxed_in": "r²SCAN+rVV10", "starting_structure": "a calculated one from the Alexandria database"}, "ground_state": {"method": "r²SCAN+rVV10", "program": "dft", "energy_above_hull_meV_per_atom": 0, "magnetic_order": "antiferromagnetic"}, "notes_on_the_results": {"notes": ["The plasma frequency is 2.31 eV along a, 2.12 along c and 2.12 along b, with a root mean square of 2.19. On their own k-mesh, these sums have 0.67 states per eV and atom at the Fermi level.", "The resistivity times λ is 32.5 × 10⁻¹⁶ Ω m² along a, 34.3 along b and 44.4 along c, with a harmonic mean of 36.4."]}, "run_times": {"this_property": ["r²SCAN+rVV10 single point with band energies, 13 runs (8 atoms, 432 k-points, spin-polarised): from 44 s (bands at 72 k-points) to 2.6 min (bands at 802 k-points) on 16 vCPUs (Intel Xeon), summing to 21 min.", "BoltzTraP2, band interpolation and Boltzmann transport, 4 runs (8 atoms): from 3 s (12 bands, 72 irreducible k-points) to 13 s (14 bands, 1,216 irreducible k-points) on 4 vCPUs (AMD EPYC), summing to 30 s.", "BoltzTraP2, band interpolation and Boltzmann transport (8 atoms, 14 bands, 3,205 irreducible k-points): 44 s on 32 vCPUs (AMD EPYC).", "Together these used 6.0 vCPU-hours."]}}